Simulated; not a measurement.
{"material": "amorphous SiO₂/largely crystalline HfO₂ with an oxide layer of 50% Sn and 50% W, at 10.9×10¹⁴ cations/cm²", "family": "thinner and thicker dipole layers between amorphous silica and largely crystalline hafnia", "design": {"dopant": "W", "codopant": "Sn", "share": 50, "cations": 12}, "added_cations_1e14_per_cm2": {"Sn": 5.44, "W": 5.44}, "method": "Learned potentials made this structure. NEP89 quenched the two films, and PET-MAD relaxed them, and then, with every mass set to 25 u, melted the middle of the stack at 5000 K, held it at 3200 K for 4.5 ps, cooled it to 1400 K in 9 ps and then to 100 K, and relaxed it. r²SCAN at 500 eV (PAW, Γ point, dipole correction) then relaxed it for up to 12 steps, towards 0.12 eV/Å. Atoms tagged 0 stayed where the potentials put them, and those tagged 2 moved as one body. The undoped stacks' and crystalline oxides' values were calculated beforehand in the DFT code, with the same PAW files. A threshold shift is the vacuum step of a blank, which is the same stack with a layer of HfO₂, less this stack's. The blank's layer has as many cations as this one. What HSE06 adds to the blank is taken from a blank with eight. No cell was tested for whether bonds still join the silica to the hafnia.", "check_against_measurements": "At this dose the method failed its check. With La, Al and Y, mean shifts from the blank were 0.37 V off, where predicting no shift gives 0.29, though the three came out in the measured order. From the stack with no layer, which wasn't the check's zero, they were 0.20 V off. The measured values were interpolated or scaled from other doses, and the other elements and quantities are unchecked at this one. No measured shift was compared for Sn. No measured shift was compared for W.", "limits": "There is no silicon channel, gate metal or fixed charge, and the layer was put at the interface by hand. The potentials have no explicit long-range electrostatics. PET-MAD's energies favour large dipoles more than r²SCAN's do, so it probably exaggerates differences between layers. The slab's free faces can set its gap. The melt's height is fixed by an assumed volume for each oxide, which the added thickness mostly repeats.", "note": "This is one small glass. Its step scatters from glass to glass by 0.6 to 1.2 V, depending on the layer, so only the mean of many is a prediction. A state's shares are as the DFT code divides it among the atoms, and another division would give other shares.", "zero_of_the_shifts": "The blank only adds HfO₂ to HfO₂, which should shift nothing, yet its vacuum step lies 0.41 ± 0.05 V from that of the stack with no layer, for an unknown cause. So the zero of these shifts is unsure by about that much, and those from the blank were mostly more negative than the measured ones.", "threshold_shift_of_all_cells_V": {"mean": -0.424, "standard_error": 0.084, "cells": 115, "mean_from_the_stack_with_no_layer": -0.031}, "r2SCAN": {"vacuum_step_hafnia_less_silica_eV": -1.483, "slab_gap_eV": 3.313, "highest_filled_state_shares": {"O": 0.96, "Si": 0.02, "Hf": 0.0, "W": 0.01, "Sn": 0.01}, "lowest_empty_state_shares": {"O": 0.4, "Si": 0.0, "Hf": 0.06, "W": 0.54, "Sn": 0.01}, "threshold_shift_V": -0.464, "largest_force_left_eV_per_angstrom": 0.089, "dopants": {"Sn": {"effective_coordination_number": 4.67, "oxygen_bond_angstrom": 2.004, "share_of_its_oxygens_on_Si": 0.45, "share_of_its_oxygens_on_Hf": 0.24}, "W": {"effective_coordination_number": 4.31, "oxygen_bond_angstrom": 1.815, "share_of_its_oxygens_on_Si": 0.12, "share_of_its_oxygens_on_Hf": 0.24}}, "Si_O_Si_bridges": 39, "oxygens_on_one_Si": 18, "O_O_bonds": 0}, "structure_from_the_learned_potentials": {"cell_angstrom": [10.5, 10.5, 32.0], "elements": "O O O O O Si O Si O O O O Si O Si O Si O Si O O O O Si O Si Si Si O Si O O O Si O Si Si O Si Si O O Si O O Si O Si O O O O O O O Si Si O O O O Si O O O O O O Si O O Si O O O O Hf O Hf Hf Hf Hf O O O O O O O Hf O O O O O O Hf O Hf Hf O O O O O O Hf O O O O Hf O Hf O O O Hf O Hf O O O O Hf O O O O O Hf Hf Hf O O Hf Hf O O Hf O Hf Hf Hf W O W O Sn O Sn O O O O O O O O O O O O O W O O O Sn W O O O Sn O O Sn O O O O O W O Sn W", "tags": "111010001010100110011111111010010001111111010010001100111010000001000010112111222221212221211121221211112122112121212222221122122212111112112112111111111111111111111111111111111111111111", "positions_angstrom": [[4.461, 1.516, 10.52], [2.559, 7.651, 9.967], [6.097, 5.313, 11.978], [7.817, 4.798, 8.114], [10.35, 3.889, 12.331], [1.522, 1.25, 6.364], [5.402, 3.393, 7.858], [4.64, 0.647, 6.495], [9.225, 8.74, 10.809], [2.52, 8.545, 5.544], [4.319, 4.431, 9.929], [1.077, 5.396, 6.844], [4.338, 0.275, 9.468], [9.558, 6.74, 8.076], [8.636, 4.002, 6.958], [9.328, 1.131, 9.41], [2.397, 6.793, 11.34], [3.071, 0.876, 6.25], [10.462, 2.067, 8.717], [5.511, 3.225, 15.835], [1.508, 7.722, 12.33], [7.677, 6.764, 9.956], [0.843, 8.098, 17.325], [0.332, 4.342, 10.851], [1.135, 0.374, 11.653], [1.376, 8.574, 13.699], [3.835, 7.538, 19.206], [1.106, 8.886, 6.261], [8.69, 6.808, 12.526], [4.436, 5.568, 5.862], [0.708, 10.421, 5.801], [0.625, 3.022, 9.909], [4.964, 9.688, 5.861], [10.241, 6.297, 6.656], [1.336, 2.779, 5.758], [6.098, 9.734, 11.243], [4.983, 5.885, 12.998], [8.778, 1.168, 12.017], [4.621, 1.417, 12.183], [8.159, 1.405, 10.528], [3.847, 6.647, 12.103], [9.626, 5.115, 10.094], [2.011, 4.146, 6.39], [10.305, 9.048, 13.728], [1.316, 8.785, 7.888], [4.153, 4.334, 8.342], [3.202, 1.649, 12.859], [5.995, 3.208, 6.333], [0.04, 7.7, 5.878], [4.352, 5.691, 7.483], [1.614, 5.386, 11.016], [1.945, 7.705, 14.939], [7.597, 3.036, 6.228], [9.241, 5.176, 5.989], [2.817, 10.301, 9.297], [1.787, 0.898, 13.063], [8.131, 7.625, 11.268], [9.753, 3.099, 7.699], [7.056, 0.234, 10.39], [5.626, 4.54, 5.468], [3.855, 8.33, 7.783], [4.02, 8.399, 6.153], [4.667, 7.1, 5.417], [5.421, 1.825, 5.729], [1.115, 1.322, 7.909], [4.979, 9.429, 10.127], [2.792, 3.655, 7.744], [5.012, 0.698, 8.079], [2.661, 8.774, 8.805], [3.067, 4.83, 5.348], [3.718, 8.603, 18.051], [8.626, 5.834, 9.044], [3.978, 0.207, 21.074], [5.899, 2.992, 22.385], [2.231, 1.972, 26.65], [5.642, 8.228, 22.577], [3.918, 9.329, 22.545], [5.74, 5.508, 22.966], [7.481, 8.369, 26.223], [2.229, 5.783, 25.128], [0.48, 8.37, 26.226], [0.481, 3.119, 26.225], [7.481, 6.896, 24.835], [7.512, 8.028, 20.948], [0.48, 9.621, 24.641], [2.246, 0.235, 22.987], [0.481, 1.648, 24.836], [5.732, 7.224, 26.649], [0.481, 4.371, 24.643], [3.836, 4.621, 19.105], [9.228, 9.663, 26.597], [3.679, 8.088, 20.741], [2.194, 5.444, 22.967], [7.648, 2.626, 17.364], [9.23, 1.972, 26.649], [0.592, 2.651, 20.952], [3.981, 8.369, 26.226], [7.48, 1.646, 24.835], [5.61, 1.352, 21.211], [5.73, 5.783, 25.127], [9.222, 8.2, 22.712], [9.012, 2.983, 22.246], [7.49, 0.492, 21.219], [2.244, 8.15, 22.811], [2.23, 7.222, 26.652], [7.518, 5.446, 20.95], [5.729, 0.534, 25.125], [9.23, 7.222, 26.651], [5.675, 0.227, 22.997], [5.499, 3.671, 18.522], [3.978, 4.369, 24.644], [2.073, 6.689, 21.331], [7.48, 9.62, 24.64], [2.232, 1.457, 21.257], [3.978, 9.619, 24.642], [9.233, 7.352, 18.925], [2.228, 9.664, 26.6], [2.23, 0.534, 25.126], [0.481, 6.897, 24.836], [9.23, 0.534, 25.124], [5.73, 1.973, 26.65], [5.73, 4.415, 26.602], [2.64, 6.399, 19.196], [9.237, 5.506, 22.964], [7.48, 3.118, 26.226], [3.98, 1.647, 24.836], [3.928, 2.787, 20.771], [3.98, 6.895, 24.839], [7.478, 4.37, 24.642], [2.227, 4.414, 26.602], [7.529, 4.265, 22.575], [9.231, 5.783, 25.127], [7.509, 9.431, 22.51], [2.278, 2.938, 22.758], [9.197, 9.818, 17.022], [0.482, 9.305, 22.562], [3.996, 4.018, 22.54], [9.23, 4.412, 26.599], [3.958, 5.381, 21.087], [9.457, 1.33, 21.003], [5.731, 9.664, 26.599], [0.45, 4.046, 22.451], [9.247, 6.86, 21.15], [3.98, 3.118, 26.227], [2.263, 1.68, 17.578], [4.222, 1.479, 17.34], [5.936, 2.115, 17.693], [5.225, 6.649, 19.275], [7.917, 6.557, 14.301], [6.093, 1.204, 19.212], [5.883, 3.721, 10.896], [9.299, 0.213, 22.974], [6.587, 0.46, 16.469], [0.577, 4.277, 15.108], [2.212, 9.981, 13.799], [0.503, 7.927, 20.974], [7.392, 8.65, 14.651], [2.553, 3.391, 18.398], [2.088, 0.116, 16.572], [3.898, 5.219, 16.931], [2.191, 0.956, 19.178], [4.578, 9.002, 15.553], [5.564, 2.658, 12.511], [9.158, 2.113, 15.237], [4.021, 4.103, 15.55], [2.789, 2.884, 15.754], [0.43, 5.427, 21.01], [5.365, 0.003, 12.485], [9.912, 10.057, 12.069], [6.32, 9.235, 15.969], [4.018, 4.806, 13.843], [0.551, 2.125, 17.218], [7.521, 2.871, 10.268], [9.204, 1.399, 17.143], [8.557, 4.63, 14.281], [5.899, 6.503, 14.2], [5.918, 6.735, 21.215], [9.192, 1.269, 19.108], [6.813, 8.239, 17.288], [9.05, 6.962, 15.993], [6.791, 8.409, 11.777], [0.572, 0.112, 21.059], [9.581, 8.065, 17.337], [0.743, 1.857, 13.786], [2.709, 8.784, 16.388], [9.979, 3.394, 14.171]]}, "structure_after_r2SCAN": {"cell_angstrom": [10.5, 10.5, 32.0], "elements": "O O O O O Si O Si O O O O Si O Si O Si O Si O O O O Si O Si Si Si O Si O O O Si O Si Si O Si Si O O Si O O Si O Si O O O O O O O Si Si O O O O Si O O O O O O Si O O Si O O O O Hf O Hf Hf Hf Hf O O O O O O O Hf O O O O O O Hf O Hf Hf O O O O O O Hf O O O O Hf O Hf O O O Hf O Hf O O O O Hf O O O O O Hf Hf Hf O O Hf Hf O O Hf O Hf Hf Hf W O W O Sn O Sn O O O O O O O O O O O O O W O O O Sn W O O O Sn O O Sn O O O O O W O Sn W", "tags": "111010001010100110011111111010010001111111010010001100111010000001000010112111222221212221211121221211112122112121212222221122122212111112112112111111111111111111111111111111111111111111", "positions_angstrom": [[4.479, 1.503, 10.526], [2.561, 7.632, 9.942], [6.034, 5.292, 11.952], [7.817, 4.798, 8.114], [10.353, 3.834, 12.303], [1.522, 1.25, 6.364], [5.402, 3.393, 7.858], [4.64, 0.647, 6.495], [9.206, 8.725, 10.847], [2.52, 8.545, 5.544], [4.302, 4.403, 9.931], [1.077, 5.396, 6.844], [4.347, 0.267, 9.466], [9.558, 6.74, 8.076], [8.636, 4.002, 6.958], [9.323, 1.135, 9.414], [2.356, 6.768, 11.299], [3.071, 0.876, 6.25], [10.462, 2.067, 8.717], [5.393, 3.099, 15.717], [1.403, 7.674, 12.244], [7.674, 6.765, 9.946], [0.763, 7.936, 17.2], [0.329, 4.318, 10.832], [1.128, 0.308, 11.582], [1.326, 8.505, 13.621], [3.662, 7.329, 19.099], [1.106, 8.886, 6.261], [8.644, 6.728, 12.508], [4.436, 5.568, 5.862], [0.708, 10.421, 5.801], [0.638, 3.007, 9.896], [4.964, 9.688, 5.861], [10.241, 6.297, 6.656], [1.336, 2.779, 5.758], [6.101, 9.714, 11.258], [4.883, 5.814, 12.962], [8.808, 1.216, 12.03], [4.619, 1.384, 12.192], [8.168, 1.414, 10.539], [3.785, 6.651, 12.1], [9.616, 5.094, 10.088], [2.011, 4.146, 6.39], [10.273, 9.031, 13.719], [1.316, 8.785, 7.888], [4.153, 4.334, 8.342], [3.186, 1.598, 12.844], [5.995, 3.208, 6.333], [0.04, 7.7, 5.878], [4.352, 5.691, 7.483], [1.615, 5.346, 10.976], [1.891, 7.588, 14.823], [7.597, 3.036, 6.228], [9.241, 5.176, 5.989], [2.826, 10.294, 9.308], [1.779, 0.817, 13.003], [8.112, 7.602, 11.275], [9.753, 3.099, 7.699], [7.088, 0.22, 10.453], [5.626, 4.54, 5.468], [3.855, 8.33, 7.783], [4.02, 8.399, 6.153], [4.667, 7.1, 5.417], [5.421, 1.825, 5.729], [1.115, 1.322, 7.909], [5.007, 9.43, 10.116], [2.792, 3.655, 7.744], [5.012, 0.698, 8.079], [2.661, 8.774, 8.805], [3.067, 4.83, 5.348], [3.563, 8.427, 17.973], [8.626, 5.834, 9.044], [3.842, -0.066, 20.938], [5.752, 2.65, 22.249], [2.087, 1.573, 26.506], [5.462, 7.876, 22.4], [3.759, 9.015, 22.396], [5.608, 5.154, 22.83], [7.337, 7.971, 26.079], [2.085, 5.384, 24.984], [0.336, 7.972, 26.082], [0.337, 2.72, 26.081], [7.337, 6.498, 24.691], [7.364, 7.678, 20.821], [0.336, 9.222, 24.497], [2.085, -0.116, 22.83], [0.337, 1.249, 24.691], [5.588, 6.826, 26.505], [0.337, 3.972, 24.499], [3.705, 4.422, 18.962], [9.084, 9.265, 26.452], [3.434, 7.867, 20.615], [2.06, 5.081, 22.807], [7.553, 2.508, 17.227], [9.085, 1.573, 26.505], [0.432, 2.329, 20.805], [3.837, 7.97, 26.082], [7.335, 1.248, 24.691], [5.484, 1.041, 21.066], [5.586, 5.384, 24.983], [9.072, 7.848, 22.583], [8.852, 2.632, 22.086], [7.337, 0.13, 21.052], [2.088, 7.804, 22.705], [2.086, 6.824, 26.507], [7.362, 5.094, 20.794], [5.585, 0.135, 24.981], [9.086, 6.824, 26.507], [5.54, -0.137, 22.849], [5.391, 3.561, 18.362], [3.834, 3.97, 24.5], [1.921, 6.393, 21.21], [7.336, 9.221, 24.495], [2.081, 1.144, 21.1], [3.834, 9.22, 24.498], [9.117, 7.176, 18.792], [2.084, 9.266, 26.455], [2.086, 0.135, 24.982], [0.337, 6.499, 24.692], [9.086, 0.136, 24.98], [5.586, 1.575, 26.506], [5.586, 4.016, 26.457], [2.487, 6.169, 19.067], [9.087, 5.146, 22.816], [7.336, 2.72, 26.082], [3.836, 1.248, 24.692], [3.775, 2.537, 20.615], [3.836, 6.497, 24.695], [7.334, 3.971, 24.498], [2.083, 4.015, 26.458], [7.383, 3.913, 22.433], [9.086, 5.385, 24.982], [7.35, 9.084, 22.36], [2.135, 2.59, 22.606], [9.075, 9.612, 16.888], [0.333, 8.981, 22.412], [3.84, 3.704, 22.38], [9.086, 4.014, 26.455], [3.858, 5.14, 20.96], [9.302, 0.998, 20.846], [5.587, 9.266, 26.454], [0.304, 3.708, 22.297], [9.106, 6.532, 21.029], [3.836, 2.72, 26.083], [2.136, 1.525, 17.429], [4.117, 1.341, 17.196], [5.83, 1.999, 17.544], [5.059, 6.459, 19.157], [7.803, 6.372, 14.226], [5.993, 1.112, 19.084], [5.855, 3.68, 10.896], [9.148, -0.144, 22.813], [6.514, 0.337, 16.362], [0.37, 4.099, 15.105], [2.214, 9.882, 13.695], [0.346, 7.61, 20.848], [7.3, 8.492, 14.573], [2.405, 3.218, 18.245], [1.998, -0.02, 16.383], [3.768, 5.075, 16.806], [2.068, 0.742, 19.003], [4.49, 8.865, 15.473], [5.572, 2.619, 12.521], [9.029, 1.893, 15.083], [3.899, 3.976, 15.416], [2.661, 2.765, 15.624], [0.291, 5.108, 20.875], [5.349, -0.034, 12.499], [9.889, 10.066, 12.079], [6.233, 9.096, 15.884], [3.896, 4.691, 13.705], [0.406, 1.915, 17.092], [7.502, 2.864, 10.271], [9.049, 1.204, 16.993], [8.395, 4.434, 14.142], [5.784, 6.341, 14.22], [5.784, 6.383, 21.075], [9.023, 1.013, 18.951], [6.666, 8.109, 17.224], [8.953, 6.769, 15.885], [6.77, 8.376, 11.785], [0.426, -0.209, 20.891], [9.502, 7.876, 17.217], [0.686, 1.725, 13.723], [2.619, 8.65, 16.291], [9.853, 3.229, 14.077]]}, "run_times": ["melt and quench of 2 cells with the learned potential PET-MAD, 64 runs (186 atoms): 2,515 to 9,291 s each on 4 vCPUs (AMD EPYC, Intel Xeon).", "r²SCAN relaxation, 127 runs (186 atoms): 167 to 864 s each on 16 vCPUs (AMD EPYC, Intel Xeon).", "HSE06 single point, 4 runs (186 atoms): 613 to 890 s each on 16 vCPUs (AMD EPYC)."]}